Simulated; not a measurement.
{"formula": "Sr3LuRhO6", "space_group": "R-3c", "property": "electric field gradients and quadrupole couplings", "method": {"name": "r²SCAN", "program": "dft", "known_error": "In our tests on 74 crystals, 83 quadrupole couplings of various elements lay typically 10% from the measured ones, and within 25% four times in five, though small ones can be far off."}, "notes": ["The gradients are for atoms at rest. Vzz is the tensor's principal value of largest size. A coupling is the size of eQVzz/h, for the isotope's tabulated quadrupole moment Q (Stone, IAEA, INDC(NDS)-0833, 2021).", "Spin–orbit coupling is left out, which can move the gradients at and beside Lu. In our tests it moved some heavy elements' by next to nothing, and Bi's in Bi₂Se₃ by over half.", "The remaining notes are on the crystal's structure and ground state.", "In our tests on compounds of Rh, Ir, Pd, Pt or Au with oxygen or a halogen, the gap in r²SCAN was typically 30 to 50% narrower than HSE06's, which may itself be too wide."], "values": {"sites": {"Sr": {"Vzz_1e21_V_per_m2": 4.22, "asymmetry": 0.11, "isotope": "87Sr", "quadrupole_coupling_size_MHz": 31.1, "highest_NQR_line_MHz": 5.18}, "Lu": {"Vzz_1e21_V_per_m2": -33.1, "asymmetry": 0.0, "isotope": "175Lu", "quadrupole_coupling_size_MHz": 2796, "highest_NQR_line_MHz": 599}, "Rh": {"Vzz_1e21_V_per_m2": 2.77, "asymmetry": 0.0}, "O": {"Vzz_1e21_V_per_m2": 7.73, "asymmetry": 0.13, "Vzz_axis": "towards a neighbouring Rh", "isotope": "17O", "quadrupole_coupling_size_MHz": 4.79, "highest_NQR_line_MHz": 1.43}}}, "structure": {"cell": {"a": 9.742, "c": 11.246}, "sites": [["Sr", "18e", 0.3694, 0, 0.25], ["Lu", "6a", 0, 0, 0.25], ["Rh", "6b", 0, 0, 0], ["O", "36f", 0.0214, 0.1768, 0.3853]], "relaxed_in": "r²SCAN", "starting_structure": "a guess, made by putting other elements into another crystal's structure, and relaxing or resizing it with learned potentials"}, "ground_state": {"method": "r²SCAN", "program": "dft", "energy_above_hull_meV_per_atom": 0, "magnetic_order": "none"}, "notes_on_the_results": {"notes": ["Among the atoms of O, Vzz lies along 6 different directions.", "By Löwdin's projections, O's p orbital along the axis of Vzz holds 1.53 electrons, and the two across it 1.72 each on average. These counts move charge from anions to cations, so they compare only between sites with like neighbours, and to about 0.03 electron. In our tests an imbalance of under 0.2 electron followed the gradient poorly."]}, "run_times": {"this_property": ["r²SCAN single point with electric field gradients (22 atoms, 128 k-points): 30 s on 4 vCPUs (Intel Xeon).", "r²SCAN single point (22 atoms, 128 k-points): 46 s on 4 vCPUs (Intel Xeon).", "Together these used 5.1 vCPU-minutes."]}}